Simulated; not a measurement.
{"formula": "CsK2O", "space_group": "P-1", "property": "Bader charges", "method": {"name": "r²SCAN+rVV10, with Bader's analysis of the density", "program": "our DFT code", "known_error": "In our tests on over 100 crystals, our DFT code's and VASP's mean charges of an element differed by 0.01 e in the median, and by about 0.3 e at most, in perchlorates, where our DFT code's match a calculation with all the electrons."}, "notes": ["A Bader charge is not an oxidation state: in a salt it's usually smaller, and in an alloy it also counts how the atoms share the space.", "Our own script averages the atoms' charges, and gives any maximum of the density on a bond between two like atoms of a non-metal or metalloid to those atoms.", "Electrons between the atoms, as in an electride, count as an atom's unless the density has a maximum there."], "caution": "The crystal's structure or ground state is in some doubt; see the notes after the results.", "values": {"mean_charges_e": {"Cs": 0.55, "K": 0.64, "O": -1.49}, "mean_basin_volumes_Å3": {"Cs": 56.1, "K": 34.9, "O": 22.4}, "electrons_outside_the_atoms_per_formula_unit": 0.33}, "structure": {"cell": {"a": 7.216, "b": 7.232, "c": 9.351, "alpha": 65.59, "beta": 56.15, "gamma": 60.18}, "sites": [["Cs", "2i", 0.245, 0.0525, 0.2822], ["K", "2i", -0.0085, 0.3473, 0.6895], ["K", "2i", 0.3856, 0.5695, 0.6846], ["O", "2i", 0.1725, 0.657, 0.4993]], "relaxed_in": "r²SCAN+rVV10", "starting_structure": "a calculated one from the Open Quantum Materials Database"}, "ground_state": {"method": "r²SCAN+rVV10", "program": "our DFT code", "energy_above_hull_meV_per_atom": 25, "magnetic_order": "none"}, "notes_on_the_results": {"notes": ["The density has maxima away from the nuclei, whose 0.33 electrons per formula unit belong to no atom.", "The basins leave out 14% of the cell, where the density is under 0.001 electrons per bohr³ or belongs to no atom.", "The remaining notes are on the crystal's structure and ground state.", "The crystal's relaxation moved far from the starting structure."]}, "run_times": {"this_property": ["Our DFT code, r²SCAN+rVV10 single point with Bader charges (8 atoms, 280 k-points): 32 s on 16 vCPUs (Intel Xeon)."]}}